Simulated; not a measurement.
{"formula": "LaIrGaN", "space_group": "P4/nmm", "property": "orbital make-up of the electronic states", "method": {"name": "r²SCAN, with Löwdin's projections of the states", "program": "our DFT code", "known_error": "In our tests on 61 crystals, our DFT code and VASP agreed within 0.05 eV on a centre and 1 point on a share nine times in ten, but another choice of orbitals often changes a share by 10 to 60% of itself, and typically moves a centre by 0.1 eV, or by 0.3 for an early metal's d and 0.7 for a metal's p."}, "notes": ["Our DFT code projects the states on free atoms' orbitals, made orthogonal by Löwdin's method, and our own script averages over energy, so counts and shares are approximate.", "A shell's centre is the mean energy of the middle 80% of its filled states, over all its element's atoms, and its marks are the means around their 10% and 90% points. Its count includes its share of the bonds, so a formally empty shell has one too.", "What a shell has below the lowest energy that is counted, as in the 2s bands of N, O and F, is left out, so its count can be short.", "Energies are from the Fermi level, and states are counted down to −12 eV, or −17 for Ga 4s. A shell may have gaps between its marks, so its centre is a mean and needn't be a level. Weight in a distant band can pull a mark far out, and the centre too.", "Densities of states are of both spins, and are converged to about 5%, except beside narrow peaks and in dips. Those at the Fermi level are averaged over about 0.1 eV, so beside a steep edge they take in its tail.", "The rest of the states lies in shells that aren't named, such as most elements' outer s, or in no orbital, as between the atoms. Most metals' empty p shells aren't projected on, so their neighbours' counts and shares take in part of that weight.", "The d shell of La is wide enough to take in part of the neighbours' states, so its weight in the filled states and at the Fermi level can be too high.", "The f shell of La is empty in the free atom, so its count is mixed in from other states, and its weight in the filled states and at the Fermi level depends much on the projection.", "These states are calculated without spin–orbit coupling, which would split Ir 5d."], "structure": {"origin_choice": 2, "cell": {"a": 3.999, "c": 8.743}, "sites": [["La", "2c", 0.25, 0.25, 0.3502], ["Ir", "2a", 0.75, 0.25, 0], ["Ga", "2c", 0.25, 0.25, 0.8383], ["N", "2c", 0.25, 0.25, 0.6178]], "relaxed_in": "r²SCAN", "starting_structure": "a calculated one from the Alexandria database"}, "values": {"filled_shells": {"La 5d": {"electrons_per_atom": 1.5, "centre_eV": -3.21, "lower_mark_eV": -5.6, "upper_mark_eV": -1.2}, "La 4f": {"electrons_per_atom": 0.2, "centre_eV": -2.5, "lower_mark_eV": -4.5, "upper_mark_eV": -0.9}, "Ir 5d": {"electrons_per_atom": 8.0, "centre_eV": -2.64, "lower_mark_eV": -5.1, "upper_mark_eV": -0.8}, "Ga 4s": {"electrons_per_atom": 1.0, "centre_eV": -7.33, "lower_mark_eV": -10.9, "upper_mark_eV": -3.7}, "Ga 4p": {"electrons_per_atom": 1.9, "centre_eV": -3.54, "lower_mark_eV": -6.4, "upper_mark_eV": -0.8}, "N 2p": {"electrons_per_atom": 4.0, "centre_eV": -3.13, "lower_mark_eV": -4.6, "upper_mark_eV": -2.0}}, "states_at_the_fermi_level_per_eV_per_atom": 0.34, "mean_states_per_eV_per_atom_in_ranges_from_the_fermi_level": {"−1.5 to 0 eV": 0.48, "−0.3 to 0 eV": 0.36, "0 to 0.3 eV": 0.33, "0 to 1.5 eV": 0.36}, "shares_at_the_fermi_level_percent": {"Ir 5d": 47, "Ga 4p": 19, "La 5d": 18, "N 2p": 7, "La 4f": 3, "Ga 4s": 2, "the rest": 5}, "states_at_the_fermi_level_per_eV_per_atom_of_its_element": {"La 5d": 0.23, "La 4f": 0.042, "Ir 5d": 0.62, "Ga 4s": 0.03, "Ga 4p": 0.25, "N 2p": 0.088}}, "ground_state": {"method": "r²SCAN", "program": "our DFT code", "energy_above_hull_meV_per_atom": 36, "magnetic_order": "none"}, "notes_on_the_results": {"notes": ["Within 1.5 eV of the Fermi level the density of states, per eV and atom and averaged over about 0.1 eV, is highest (0.69) at −1.20 eV. Within 1.5 eV of the Fermi level it is lowest (0.25) at +1.30 eV."]}, "run_times": {"this_property": ["Our DFT code, r²SCAN single point with density of states (8 atoms, 324 k-points, 2,312-point k-mesh for the density of states): 14 s on 16 vCPUs (AMD EPYC)."]}}